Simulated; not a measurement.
{"formula": "MnGe(BO3)2", "space_group": "R-3", "property": "lattice thermal conductivity", "of": {"temperature_K": 600}, "method": {"name": "the phonons' Boltzmann equation with three-phonon, four-phonon and isotope scattering but none by spins, and wave-like tunnelling between branches, on forces from r²SCAN+U", "program": "The DFT code, phono3py 4.13 and FourPhonon 1.3, with our own scripts for the force constants", "known_error": "In our test of r²SCAN near 300 K on 44 crystals that are bonded in three dimensions, it lay typically 13% above single crystals' measured values and 50% above polycrystals', and one in ten was off by a factor of 2. None of those was a metal or a magnet, or held hydrogen."}, "notes": ["The crystal is taken as perfectly ordered, and any mixing of its elements on one kind of site, as in a solid solution, would usually lower the conductivity, and greatly if their masses differ widely.", "The conductivity is a mean over directions, for the perfect lattice as it is at 0 K, whether or not that survives to this temperature.", "The force constants were fitted to the forces in 70 randomly displaced supercells, with Born charges found by perturbation theory with PBEsol+U, on the crystal as relaxed in that, with a U of 3.9 eV on Mn.", "The strongest bonds set the cubic forces' share, which says little of a loosely held atom.", "The carriers' medians are weighted by the heat that each mode carries, and that of the free path needn't be the product of the other two. These medians follow whichever modes still carry the heat, so more scattering can raise them.", "Branches are counted from the lowest at each wavevector.", "The phonons' mesh has 1,089 wavevectors, and a listed mode's share of the heat is that of all its equivalent wavevectors together. The modes nearest Γ also stand for the longer waves that the mesh misses, so their shares, and those of the lowest frequencies, depend on the mesh.", "Tunnelling between branches is in the conductivity, and is left out of the shares of the heat and of the medians.", "The heat capacity and the diffusivity too are the vibrations' alone.", "Wavevectors q are in the reciprocal axes of the conventional cell.", "The remaining notes are on the crystal's structure and ground state.", "In our tests on oxides of divalent Mn or Ni, the gap in r²SCAN with a U was mostly too narrow, by up to 1.8 eV.", "r²SCAN+U can choose the wrong magnetic order, or give one to a crystal that really has none."], "values": {"conductivity_W_per_m_K": 6.2, "conductivity_by_axis_W_per_m_K": {"a": 7.1, "b": 7.1, "c": 4.5}, "isotopically_pure_conductivity_W_per_m_K": 6.3, "conductivity_in_100_nm_grains_W_per_m_K": 4.9, "conductivity_by_axis_within_one_100_nm_grain_W_per_m_K": {"a": 5.7, "b": 5.7, "c": 3.2}, "frequency_below_which_heat_is_carried_in_100_nm_grains_cm-1": {"50%": 118, "90%": 335}, "percent_of_heat_by_the_lowest_three_branches_in_100_nm_grains": 71, "lattice_thermal_diffusivity_mm2_per_s": 1.6, "isochoric_heat_capacity_MJ_per_m3_K": 3.78, "heat_carriers": {"median_free_path_nm": 17, "median_speed_km_per_s": 4.2, "median_lifetime_ps": 3.8, "percent_of_heat_capacity_that_carries_half_the_heat": 0.91}, "frequency_below_which_heat_is_carried_cm-1": {"50%": 102, "90%": 283}, "percent_of_heat_by_frequency_cm-1": {"0 to 50": 13, "50 to 100": 36, "100 to 150": 26, "150 to 200": 7, "200 to 250": 6, "250 to 300": 3, "300 to 350": 3, "350 to 400": 1, "400 to 450": 2, "over 450": 4}, "percent_of_heat_by_branch": {"1": 25, "2": 26, "3": 26, "4": 3, "5": 4, "6": 3, "7 to 30": 13}, "modes_that_carry_the_most_heat": [{"branch": 3, "at": "q = (1/11, 0, 0)", "equivalent_wavevectors": 6, "frequency_cm-1": 70, "speed_km_per_s": 9.1, "lifetime_ps": 11, "percent_of_heat": 6.8}, {"branch": 3, "at": "q = (0, 0, 1/3)", "equivalent_wavevectors": 2, "frequency_cm-1": 51, "speed_km_per_s": 6.7, "lifetime_ps": 34, "percent_of_heat": 4.2}, {"branch": 2, "at": "q = (1/11, 0, 0)", "equivalent_wavevectors": 6, "frequency_cm-1": 41, "speed_km_per_s": 5.4, "lifetime_ps": 17, "percent_of_heat": 3.8}, {"branch": 2, "at": "q = (1/11, 0, 1/3)", "equivalent_wavevectors": 6, "frequency_cm-1": 46, "speed_km_per_s": 4.4, "lifetime_ps": 25, "percent_of_heat": 3.1}, {"branch": 1, "at": "q = (0, 1/11, 1/3)", "equivalent_wavevectors": 6, "frequency_cm-1": 48, "speed_km_per_s": 4.4, "lifetime_ps": 19, "percent_of_heat": 2.4}, {"branch": 3, "at": "q = (0, 1/11, 1/3)", "equivalent_wavevectors": 6, "frequency_cm-1": 78, "speed_km_per_s": 7.6, "lifetime_ps": 5.9, "percent_of_heat": 2.3}, {"branch": 3, "at": "q = (1/11, 0, 1/3)", "equivalent_wavevectors": 6, "frequency_cm-1": 83, "speed_km_per_s": 8.1, "lifetime_ps": 4.7, "percent_of_heat": 2.0}, {"branch": 1, "at": "q = (1/11, 0, 1/3)", "equivalent_wavevectors": 6, "frequency_cm-1": 44, "speed_km_per_s": 4.5, "lifetime_ps": 13, "percent_of_heat": 1.8}], "heat_capacity_weighted_anharmonic_linewidth_percent_of_frequency": 2.2, "cubic_forces_at_classical_thermal_displacements_percent_of_harmonic": 17, "four_phonon_percent_of_heat_carrying_phonons_scattering": 10, "tunnelling_percent_of_conductivity": 8}, "structure": {"cell": {"a": 4.635, "c": 14.838}, "sites": [["Mn", "3a", 0, 0, 0], ["Ge", "3b", 0, 0, 0.5], ["B", "6c", 0, 0, 0.2387], ["O", "18f", 0.0218, 0.3873, 0.9081]], "relaxed_in": "r²SCAN+U (U = 1.7 eV on Mn)", "starting_structure": "a calculated one from the Open Quantum Materials Database"}, "ground_state": {"method": "r²SCAN+U", "program": "dft", "energy_above_hull_meV_per_atom": 0, "magnetic_order": "antiferromagnetic"}, "notes_on_the_results": {"notes": ["The forces are those of the antiferromagnetic state that was calculated, at 0 K. Its spins then have less symmetry than the crystal, so the fit averages the force constants over their domains, and misses the harmonic forces by 0.7%. Heat that the spins carry is left out, and so is their scattering of phonons. That scattering would lower the lattice's part, above all where the spins are disordered. In our test at 300 K, MnF₂, MnO and MnTe, and NiO and Fe₂O₃ with a U, came out at 0.7 to 1.4 times their measured conductivities, but Cr₂O₃ at 3.4 times.", "The conductivity would be 11% higher without four-phonon scattering, and unchanged in the relaxation-time approximation.", "Our own correction for the longest sound waves, which phono3py's mesh samples poorly, gives 12% of the conductivity.", "The grains' walls are taken to scatter every phonon. The conductivity in grains includes 0.48 W/(m K) of tunnelling, which was calculated again with the walls' scattering added to the modes' widths. The values by axis within one grain include tunnelling.", "Tunnelling isn't calculated again for the mean values without four-phonon scattering and with one isotope of each element, but is held at 0.48 W/(m K).", "By the fitted force constants, the lowest optical mode at Γ is 182 cm⁻¹, moving the atoms mostly perpendicular to c, with 73% of its kinetic energy on Mn, 15% on O and 11% on Ge; and the lowest mode of the waves that double the cell, at q = (0, 0, 3/2), is 97 cm⁻¹, moving the atoms mostly perpendicular to c, with 47% of its kinetic energy on O, 43% on Ge and 10% on B. A mode can be low because its atoms are heavy, so these shares needn't show which atom is held most loosely.", "A separate calculation of its harmonic spectrum, by frozen waves, found no imaginary mode at its own wavevectors."]}, "run_times": {"this_property": ["Drawing of randomly displaced supercells: 3 s on 4 vCPUs (Intel Xeon).", "r²SCAN+U single point, 74 runs (spin-polarised): from 9 s (60 atoms, 6 k-points) to 48 s (100 atoms, 12 k-points) on 16 vCPUs (AMD EPYC), summing to 24 min.", "PBEsol+U single point (20 atoms, 60 k-points, spin-polarised): 13 s on 4 vCPUs (AMD EPYC).", "PBEsol+U single point (20 atoms, 224 k-points, spin-polarised): 14 s on 16 vCPUs (AMD EPYC).", "PBEsol+U relaxation (20 atoms, 60 k-points, spin-polarised, 6 steps): 13 s on 16 vCPUs (AMD EPYC).", "PBEsol+U single point with band energies, 2 runs (20 atoms, 224 k-points, spin-polarised): 12 s (bands at 8 k-points) and 24 s (bands at 199 k-points) on 16 vCPUs (AMD EPYC).", "PBEsol+U DFPT permittivity and Born charges with their ground state (20 atoms, 60 k-points, further k-points of its own for the field's response, spin-polarised): 26 s on 16 vCPUs (AMD EPYC).", "phono3py and FourPhonon, phonon Boltzmann transport with three-phonon scattering and randomly sampled four-phonon processes, after a fit of force constants to given forces (10 atoms, 1,089 three-phonon q-points): 3.9 min on 16 vCPUs (AMD EPYC).", "Together these used 7.9 vCPU-hours."]}}